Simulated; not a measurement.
{"formula": "Mg8Ag2Al", "space_group": "Imm2", "property": "Bader charges", "method": {"name": "r²SCAN, with Bader's analysis of the density", "program": "our DFT code", "known_error": "In our tests on over 100 crystals, our DFT code's and VASP's mean charges of an element differed by 0.01 e in the median, and by about 0.3 e at most, in perchlorates, where our DFT code's match a calculation with all the electrons."}, "notes": ["Sites are numbered by element in the order of the structure's list, and are given only where an element's atoms differ by 0.05 e or more.", "A Bader charge is not an oxidation state: in a salt it's usually smaller, and in an alloy it also counts how the atoms share the space.", "Our own script averages the atoms' charges, and gives any maximum of the density on a bond between two like atoms of a non-metal or metalloid to those atoms.", "Electrons between the atoms, as in an electride, count as an atom's unless the density has a maximum there."], "values": {"mean_charges_e": {"Mg": 1.35, "Ag": -3.64, "Al": -3.51}, "charges_of_unlike_sites_e": {"Mg1": 1.36, "Mg2": 1.37, "Mg3": 1.41, "Mg4": 1.31, "Mg5": 1.32}, "mean_basin_volumes_Å3": {"Mg": 8.8, "Ag": 51.7, "Al": 52.6}}, "structure": {"cell": {"a": 4.679, "b": 14.099, "c": 6.856}, "sites": [["Mg", "2a", 0, 0, 0], ["Mg", "2b", 0, 0.5, 0.1994], ["Mg", "4d", 0, 0.1626, 0.6738], ["Mg", "4d", 0, 0.2031, 0.1394], ["Mg", "4d", 0, 0.3843, 0.8362], ["Ag", "4d", 0, 0.3417, 0.4351], ["Al", "2a", 0, 0, 0.4171]], "relaxed_in": "r²SCAN", "starting_structure": "a calculated one from the Alexandria database"}, "ground_state": {"method": "r²SCAN", "program": "our DFT code", "energy_above_hull_meV_per_atom": 44, "magnetic_order": "none"}, "run_times": {"this_property": ["Our DFT code, r²SCAN single point with Bader charges (11 atoms, 432 k-points): 22 s on 16 vCPUs (AMD EPYC)."]}}